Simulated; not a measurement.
{"material": "amorphous SiO₂/largely crystalline HfO₂ with an oxide layer of 50% C and 50% Ta", "family": "dipole layers between amorphous silica and largely crystalline hafnia", "design": {"dopant": "Ta", "codopant": "C", "share": 50}, "added_cations_1e14_per_cm2": {"C": 3.63, "Ta": 3.63}, "method": "Learned potentials made this structure. NEP89 quenched the two films, and PET-MAD relaxed them, and then, with every mass set to 25 u, melted the middle of the stack at 5000 K, held it at 3200 K for 4.5 ps, cooled it to 1400 K in 9 ps and then to 100 K, and relaxed it. r²SCAN at 500 eV (PAW, Γ point, dipole correction) then relaxed it for up to 12 steps, towards 0.12 eV/Å. Atoms tagged 0 stayed where the potentials put them, and those tagged 2 moved as one body. The undoped stacks' and crystalline oxides' values were calculated beforehand in the DFT code, with the same PAW files. A threshold shift is the vacuum step of a blank, which is the same stack with a layer of HfO₂, less this stack's. In trials with C alone, no chain of bonds joined the silica to the hafnia in 12 of 16 cells. The shift of such a cell is that of two separate faces with the oxide between them, and not of a bonded gate stack. About half of the carbon was free CO₂.", "check_against_measurements": "This method missed its check: for six elements, differences between mean shifts were 0.32 V off, where 0.25 was allowed and predicting no change gives 0.44. That supports a large change's direction, and not its size. The other quantities are unchecked.", "limits": "There is no silicon channel, gate metal or fixed charge, and the layer was put at the interface by hand. The potentials have no explicit long-range electrostatics. PET-MAD's energies favour large dipoles more than r²SCAN's do, so it probably exaggerates differences between layers. The slab's free faces can set its gap. The melt's height is fixed by an assumed volume for each oxide, which the added thickness mostly repeats.", "note": "This is one small glass. Its step scatters from glass to glass by 0.6 to 1.2 V, depending on the layer, so only the mean of many is a prediction. A state's shares are as the DFT code divides it among the atoms, and another division would give other shares.", "zero_of_the_shifts": "The blank only adds HfO₂ to HfO₂, which should shift nothing, yet its vacuum step lies 0.26 ± 0.05 V from that of the stack with no layer, for an unknown cause. So the zero of these shifts is unsure by about that much, and those from the blank were mostly more negative than the measured ones.", "threshold_shift_of_all_cells_V": {"mean": -0.28, "standard_error": 0.088, "cells": 122, "mean_from_the_stack_with_no_layer": -0.017}, "r2SCAN": {"vacuum_step_hafnia_less_silica_eV": 0.152, "slab_gap_eV": 3.812, "highest_filled_state_shares": {"Si": 0.0, "O": 0.95, "Hf": 0.04, "Ta": 0.0, "C": 0.0}, "lowest_empty_state_shares": {"Si": 0.0, "O": 0.35, "Hf": 0.33, "Ta": 0.31, "C": 0.0}, "threshold_shift_V": -1.778, "largest_force_left_eV_per_angstrom": 0.146, "dopants": {"C": {"effective_coordination_number": 2.35, "oxygen_bond_angstrom": 1.216, "share_of_its_oxygens_on_Si": 0.0, "share_of_its_oxygens_on_Hf": 0.2}, "Ta": {"effective_coordination_number": 4.95, "oxygen_bond_angstrom": 1.932, "share_of_its_oxygens_on_Si": 0.05, "share_of_its_oxygens_on_Hf": 0.81}}, "Si_O_Si_bridges": 46, "oxygens_on_one_Si": 3, "O_O_bonds": 0}, "structure_from_the_learned_potentials": {"cell_angstrom": [10.5, 10.5, 30.0], "elements": "Si Si O O Si O O Si O Si Si Si O O O O Si Si O O O O Si O O O O O Si O Si O O O O O Si O Si O Si O O O O O O O O O Si O Si Si Si Si O Si O O O O O Si Si O O O O O O Si O O O O O O Hf O O O O O Hf O O Hf O Hf O O Hf O O O Hf Hf O Hf Hf O O Hf O O O O Hf Hf O Hf Hf Hf O O O O Hf O O O O O O O Hf O Hf Hf O O Hf O O O O Hf Hf Hf O Hf O O O O Ta O Ta O Ta O C O O O O O C O O O C O C O O O O Ta", "tags": "10011110111001011101001010100101101010011100011111101000111000010011101011221221211222222111112112122221121222212121111222111111212221212121112211111111111111111111111111", "positions_angstrom": [[5.887, 6.3, 12.856], [10.06, 7.42, 6.28], [2.42, 7.739, 7.419], [3.773, 8.069, 9.711], [10.034, 2.514, 13.28], [0.553, 3.392, 9.464], [6.553, 5.404, 10.021], [6.4, 3.985, 6.827], [5.238, 10.453, 10.478], [1.859, 0.692, 12.149], [7.678, 0.474, 12.465], [7.18, 6.887, 5.974], [9.618, 8.591, 7.332], [3.463, 0.777, 12.528], [2.889, 2.609, 8.343], [0.778, 9.234, 9.852], [9.854, 3.822, 10.47], [7.865, 4.601, 9.512], [6.654, 5.325, 5.884], [8.858, 7.244, 14.186], [2.307, 5.9, 5.623], [6.117, 7.909, 5.244], [5.266, 5.027, 10.878], [0.992, 3.598, 6.817], [4.188, 4.241, 10.012], [8.722, 7.001, 5.414], [9.868, 7.828, 11.755], [6.251, 1.048, 8.391], [8.091, 9.01, 7.697], [5.862, 4.711, 12.37], [3.432, 8.661, 8.269], [1.886, 0.943, 10.542], [0.951, 1.694, 13.009], [0.709, 1.144, 8.264], [8.354, 3.174, 10.162], [4.889, 4.062, 7.396], [8.565, 7.918, 12.764], [2.571, 5.163, 8.097], [4.986, 8.916, 5.869], [2.028, 7.476, 11.489], [1.51, 0.078, 9.215], [1.196, 9.724, 12.398], [0.806, 8.001, 5.376], [0.138, 6.085, 7.041], [6.625, 2.439, 6.246], [6.073, 0.418, 12.923], [7.623, 0.775, 10.873], [7.179, 7.101, 12.314], [10.124, 3.618, 12.044], [8.211, 9.487, 12.794], [3.593, 7.779, 11.264], [2.778, 10.134, 8.262], [0.77, 8.539, 11.365], [1.266, 2.675, 8.152], [3.678, 4.028, 8.463], [6.469, 0.862, 6.766], [4.638, 6.49, 11.526], [4.782, 10.433, 12.052], [2.841, 4.424, 12.899], [7.447, 4.266, 8.026], [7.717, 10.283, 6.71], [4.834, 8.659, 7.475], [3.55, 8.438, 5.182], [6.674, 0.189, 9.709], [1.484, 5.181, 6.872], [7.299, 7.582, 7.46], [9.288, 5.318, 9.937], [7.586, 9.435, 9.178], [8.707, 1.544, 13.093], [5.354, 0.035, 5.841], [4.265, 8.876, 12.238], [2.321, 7.546, 5.804], [1.558, 6.902, 14.685], [10.382, 4.883, 20.621], [3.684, 4.365, 24.767], [6.13, 7.86, 24.815], [4.773, 1.021, 20.273], [6.449, 6.108, 23.003], [7.566, 0.86, 23.282], [5.022, 3.871, 20.056], [3.729, 6.104, 22.806], [2.557, 7.835, 21.051], [0.515, 9.512, 19.956], [8.983, 9.607, 22.806], [7.567, 4.359, 23.288], [8.937, 7.86, 24.763], [3.683, 0.86, 24.758], [2.318, 7.857, 23.284], [6.125, 0.855, 24.807], [4.429, 7.038, 16.059], [2.428, 4.247, 21.234], [8.895, 5.343, 16.189], [6.43, 8.025, 18.424], [10.245, 2.444, 18.556], [8.931, 0.862, 24.759], [2.439, 2.56, 18.967], [1.092, 8.601, 18.214], [10.231, 6.107, 24.392], [8.566, 10.344, 19.081], [2.318, 4.359, 23.289], [4.983, 9.605, 24.386], [6.448, 2.61, 23.0], [1.203, 9.608, 23.004], [3.577, 2.634, 20.683], [3.62, 5.313, 16.38], [6.128, 4.355, 24.818], [8.653, 9.207, 15.85], [8.977, 2.613, 22.806], [4.98, 6.106, 24.394], [2.315, 0.86, 23.287], [3.728, 2.616, 22.808], [8.959, 6.3, 19.843], [7.57, 7.857, 23.288], [9.323, 3.121, 20.313], [1.199, 6.107, 22.997], [5.578, 9.135, 19.962], [6.184, 4.187, 17.41], [8.419, 7.968, 20.887], [6.577, 0.556, 19.573], [8.935, 4.365, 24.764], [3.731, 9.605, 22.802], [1.198, 2.608, 22.997], [7.626, 0.578, 21.239], [2.66, 9.804, 18.788], [2.622, 5.433, 18.894], [10.25, 1.327, 20.793], [9.608, 3.516, 16.722], [7.768, 4.42, 21.023], [10.23, 9.607, 24.393], [1.682, 5.988, 20.552], [0.88, 7.855, 24.814], [0.874, 0.86, 24.816], [4.98, 2.608, 24.393], [0.373, 6.999, 19.294], [0.878, 4.356, 24.814], [4.346, 2.948, 17.28], [3.687, 7.858, 24.756], [9.297, 9.826, 20.845], [10.229, 2.608, 24.391], [3.648, 9.613, 20.537], [6.782, 6.235, 19.402], [1.034, 0.998, 19.279], [6.454, 9.606, 22.994], [8.977, 6.11, 22.806], [7.357, 2.436, 19.352], [0.167, 10.302, 17.552], [8.664, 10.496, 17.144], [5.76, 3.041, 15.533], [6.661, 4.294, 19.31], [2.754, 3.125, 14.813], [2.742, 4.122, 17.59], [6.71, 10.059, 17.663], [4.059, 10.233, 15.594], [2.395, 7.919, 16.51], [2.42, 0.826, 21.07], [10.016, 3.142, 14.741], [0.248, 7.573, 16.436], [5.181, 6.656, 14.19], [2.797, 3.785, 13.866], [4.62, 7.589, 17.912], [8.698, 4.498, 18.655], [3.502, 0.675, 15.893], [1.381, 7.411, 15.761], [4.616, 9.246, 15.274], [5.441, 3.36, 16.643], [8.561, 1.719, 16.545], [1.06, 4.03, 16.885], [8.571, 7.548, 18.069], [6.62, 7.251, 16.362], [8.534, 7.149, 16.094]]}, "structure_after_r2SCAN": {"cell_angstrom": [10.5, 10.5, 30.0], "elements": "Si Si O O Si O O Si O Si Si Si O O O O Si Si O O O O Si O O O O O Si O Si O O O O O Si O Si O Si O O O O O O O O O Si O Si Si Si Si O Si O O O O O Si Si O O O O O O Si O O O O O O Hf O O O O O Hf O O Hf O Hf O O Hf O O O Hf Hf O Hf Hf O O Hf O O O O Hf Hf O Hf Hf Hf O O O O Hf O O O O O O O Hf O Hf Hf O O Hf O O O O Hf Hf Hf O Hf O O O O Ta O Ta O Ta O C O O O O O C O O O C O C O O O O Ta", "tags": "10011110111001011101001010100101101010011100011111101000111000010011101011221221211222222111112112122221121222212121111222111111212221212121112211111111111111111111111111", "positions_angstrom": [[6.065, 6.383, 12.786], [10.06, 7.42, 6.28], [2.42, 7.739, 7.419], [3.809, 8.114, 9.715], [10.164, 2.607, 13.235], [0.544, 3.409, 9.436], [6.557, 5.481, 9.961], [6.4, 3.985, 6.827], [5.307, 10.493, 10.49], [1.965, 0.75, 12.123], [7.794, 0.545, 12.447], [7.18, 6.887, 5.974], [9.618, 8.591, 7.332], [3.563, 0.844, 12.499], [2.889, 2.609, 8.343], [0.832, 9.266, 9.848], [9.866, 3.887, 10.444], [7.872, 4.664, 9.497], [6.654, 5.325, 5.884], [9.03, 7.27, 14.09], [2.307, 5.9, 5.623], [6.117, 7.909, 5.244], [5.293, 5.098, 10.857], [0.992, 3.598, 6.817], [4.224, 4.279, 9.997], [8.722, 7.001, 5.414], [9.961, 7.893, 11.69], [6.251, 1.048, 8.391], [8.091, 9.01, 7.697], [5.952, 4.786, 12.323], [3.432, 8.661, 8.269], [1.974, 0.979, 10.51], [1.067, 1.784, 12.932], [0.709, 1.144, 8.264], [8.347, 3.255, 10.192], [4.889, 4.062, 7.396], [8.683, 7.983, 12.712], [2.571, 5.163, 8.097], [4.986, 8.916, 5.869], [2.112, 7.526, 11.502], [1.54, 0.105, 9.217], [1.301, 9.786, 12.377], [0.806, 8.001, 5.376], [0.138, 6.085, 7.041], [6.625, 2.439, 6.246], [6.188, 0.49, 12.904], [7.711, 0.815, 10.839], [7.336, 7.162, 12.181], [10.197, 3.709, 11.996], [8.322, 9.555, 12.771], [3.671, 7.848, 11.283], [2.778, 10.134, 8.262], [0.866, 8.592, 11.364], [1.266, 2.675, 8.152], [3.678, 4.028, 8.463], [6.469, 0.862, 6.766], [4.73, 6.573, 11.506], [4.883, 10.492, 12.069], [2.956, 4.487, 12.64], [7.447, 4.266, 8.026], [7.717, 10.283, 6.71], [4.834, 8.659, 7.475], [3.55, 8.438, 5.182], [6.726, 0.214, 9.714], [1.484, 5.181, 6.872], [7.299, 7.582, 7.46], [9.312, 5.37, 9.866], [7.607, 9.444, 9.175], [8.834, 1.629, 13.043], [5.354, 0.035, 5.841], [4.356, 8.939, 12.25], [2.321, 7.546, 5.804], [2.02, 7.014, 14.569], [10.987, 4.913, 20.548], [4.333, 4.452, 24.661], [6.778, 7.946, 24.709], [5.378, 1.095, 20.153], [7.098, 6.194, 22.897], [8.215, 0.946, 23.177], [5.596, 3.92, 19.877], [4.377, 6.191, 22.701], [3.171, 7.907, 20.928], [1.123, 9.584, 19.873], [9.632, 9.694, 22.7], [8.215, 4.445, 23.183], [9.586, 7.946, 24.658], [4.332, 0.947, 24.652], [2.966, 7.943, 23.178], [6.773, 0.942, 24.702], [4.933, 7.1, 16.101], [3.07, 4.331, 21.121], [9.494, 5.458, 16.143], [6.988, 8.069, 18.407], [10.845, 2.525, 18.498], [9.579, 0.948, 24.653], [3.05, 2.607, 18.857], [1.666, 8.651, 18.156], [10.88, 6.194, 24.286], [9.186, 10.442, 18.994], [2.966, 4.445, 23.183], [5.631, 9.692, 24.28], [7.097, 2.696, 22.894], [1.852, 9.695, 22.899], [4.182, 2.699, 20.587], [4.202, 5.338, 16.3], [6.777, 4.441, 24.712], [9.25, 9.255, 15.745], [9.625, 2.699, 22.7], [5.628, 6.192, 24.288], [2.963, 0.946, 23.181], [4.376, 2.702, 22.702], [9.534, 6.328, 19.828], [8.218, 7.944, 23.182], [9.916, 3.152, 20.261], [1.847, 6.193, 22.892], [6.19, 9.218, 19.909], [6.763, 4.191, 17.298], [8.978, 8.043, 20.802], [7.181, 0.622, 19.488], [9.584, 4.452, 24.658], [4.379, 9.692, 22.696], [1.846, 2.694, 22.891], [8.256, 0.669, 21.136], [3.254, 9.86, 18.678], [3.095, 5.461, 18.744], [10.875, 1.378, 20.715], [10.148, 3.604, 16.701], [8.382, 4.504, 20.919], [10.878, 9.693, 24.288], [2.272, 6.044, 20.464], [1.528, 7.942, 24.708], [1.522, 0.946, 24.71], [5.628, 2.694, 24.287], [0.918, 7.07, 19.263], [1.526, 4.442, 24.709], [4.908, 2.969, 17.084], [4.335, 7.945, 24.651], [9.897, 9.881, 20.745], [10.877, 2.695, 24.285], [4.246, 9.684, 20.439], [7.375, 6.272, 19.329], [1.631, 1.06, 19.184], [7.102, 9.693, 22.889], [9.625, 6.196, 22.7], [7.968, 2.508, 19.28], [0.756, 10.341, 17.466], [9.261, 10.53, 17.065], [6.403, 3.047, 15.408], [7.255, 4.341, 19.184], [3.34, 3.171, 14.511], [3.293, 4.126, 17.48], [7.321, 10.088, 17.613], [4.256, 10.317, 15.691], [2.93, 7.953, 16.415], [3.034, 0.897, 20.961], [10.26, 3.26, 14.666], [0.781, 7.622, 16.381], [5.474, 6.837, 14.137], [3.142, 3.838, 13.588], [5.151, 7.599, 17.961], [9.298, 4.571, 18.555], [3.472, 0.638, 15.871], [1.886, 7.476, 15.672], [5.046, 9.478, 15.471], [6.03, 3.372, 16.503], [9.148, 1.769, 16.531], [1.647, 3.969, 16.69], [9.104, 7.64, 17.999], [7.113, 7.318, 16.327], [9.026, 7.23, 16.043]]}, "run_times": ["melt and quench of 2 cells with the learned potential PET-MAD, 64 runs (170 atoms): 2,721 to 7,234 s each on 4 vCPUs (AMD EPYC, Intel Xeon).", "r²SCAN relaxation, 125 runs (170 atoms): 143 to 1,451 s each on 16 vCPUs (AMD EPYC, Intel Xeon).", "HSE06 single point, 4 runs (170 atoms): 526 to 774 s each on 16 vCPUs (AMD EPYC, Intel Xeon)."]}